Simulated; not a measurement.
{"series": "Responses to fields and strains: Hf0.5Zr0.5O2 with n Ba on cation sites and n anion vacancies, in a cell of 32 formula units, as a (111) film at 0% strain", "what_changes": "the number n", "about": "These values are gathered from the members' own records, and the series may have further members that aren't given here. A pair of members is compared in the methods that have both. The methods disagree on it if two put it in opposite orders, each by more than any stated margin, and it's otherwise too close to tell if one is within that margin. Signs are counted likewise. A percentage is null where the mean size is within the margin. Agreement between methods doesn't show that they're right.", "quantities": [{"quantity": "the polar phase's static permittivity normal to the film", "methods_and_checks": ["DFT, for one domain at 0 K, from structures that the learned potential PET-MAD proposed. Each functional has its own relaxations. Against measurements, the static permittivity of stress-free cells in r²SCAN+rVV10 had errors of −31 to +145% (8 values) in HfO2 and its alloys and −11 to +27% (6 values) in ZrO2 and its alloys."], "agreement": {"margin": 0.2, "all methods": {"on_each_pair's_order": {"agree": 3, "disagree": 0}}, "r²SCAN against r²SCAN+rVV10": {"on_each_pair's_order": {"agree": 3, "disagree": 0}, "mean_difference": 0.867, "mean_absolute_difference_as_percent_of_the_mean_size": 3.7}, "PBEsol against r²SCAN+rVV10": {"on_each_pair's_order": {"agree": 3, "disagree": 0}, "mean_difference": 1.47, "mean_absolute_difference_as_percent_of_the_mean_size": 6.3}, "LDA against r²SCAN+rVV10": {"on_each_pair's_order": {"agree": 3, "disagree": 0}, "mean_difference": -0.167, "mean_absolute_difference_as_percent_of_the_mean_size": 0.7}}}, {"quantity": "the polar phase's e33, in C/m²", "methods_and_checks": ["DFT, for one domain at 0 K, from structures that the learned potential PET-MAD proposed. Each functional has its own relaxations. Signs are for an axis along the polarisation, as counted from the fluorite structure. This quantity wasn't checked against measurements in HfO2 or ZrO2."]}, {"quantity": "the polar phase's d33 with its plane clamped, in pm/V", "methods_and_checks": ["DFT, for one domain at 0 K, from structures that the learned potential PET-MAD proposed. Each functional has its own relaxations. Signs are for an axis along the polarisation, as counted from the fluorite structure. This quantity wasn't checked against measurements in HfO2 or ZrO2."]}, {"quantity": "the tetragonal phase's static permittivity normal to the film, with its fourfold axis at about 55° to the film's normal", "methods_and_checks": ["DFT, for one domain at 0 K, from structures that the learned potential PET-MAD proposed. Each functional has its own relaxations. Against measurements, the static permittivity of stress-free cells in r²SCAN+rVV10 had errors of −31 to +145% (8 values) in HfO2 and its alloys and −11 to +27% (6 values) in ZrO2 and its alloys."], "agreement": {"margin": 0.5, "all methods": {"on_each_pair's_order": {"agree": 3, "disagree": 0}}, "r²SCAN against r²SCAN+rVV10": {"on_each_pair's_order": {"agree": 3, "disagree": 0}, "mean_difference": 6.4, "mean_absolute_difference_as_percent_of_the_mean_size": 16.6}, "PBEsol against r²SCAN+rVV10": {"on_each_pair's_order": {"agree": 3, "disagree": 0}, "mean_difference": 1.73, "mean_absolute_difference_as_percent_of_the_mean_size": 4.1}, "LDA against r²SCAN+rVV10": {"on_each_pair's_order": {"agree": 3, "disagree": 0}, "mean_difference": -6.4, "mean_absolute_difference_as_percent_of_the_mean_size": 15.2}}}, {"quantity": "the monoclinic phase's static permittivity normal to the film, with its long axis (when stress-free) at about 55° to the film's normal, its twofold axis at about 55° to the film's normal and the normal within its acute angle"}]}